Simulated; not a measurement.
{"formula": "CsAuTl", "space_group": "P2_1/c", "property": "orbital make-up of the electronic states", "method": {"name": "r²SCAN, with Löwdin's projections of the states", "program": "our DFT code", "known_error": "In our tests on 61 crystals, our DFT code and VASP agreed within 0.05 eV on a centre and 1 point on a share nine times in ten, but another choice of orbitals often changes a share by 10 to 60% of itself, and typically moves a centre by 0.1 eV, or by 0.3 for an early metal's d and 0.7 for a metal's p."}, "notes": ["Our DFT code projects the states on free atoms' orbitals, made orthogonal by Löwdin's method, and our own script averages over energy, so counts and shares are approximate.", "A shell's centre is the mean energy of the middle 80% of its filled states, over all its element's atoms, and its marks are the means around their 10% and 90% points. Its count includes its share of the bonds, so a formally empty shell has one too.", "Energies are from the Fermi level, and states are counted down to −12 eV, or −17 for Cs 5p, Tl 6s and Tl 6p. A shell may have gaps between its marks, so its centre is a mean and needn't be a level. Weight in a distant band can pull a mark far out, and the centre too.", "Densities of states are of both spins, and are converged to about 5%, except beside narrow peaks and in dips. Those at the Fermi level are averaged over about 0.1 eV, so beside a steep edge they take in its tail.", "The empty d shell of Cs isn't projected on, though those of Ca, Sr and Ba are. So the other atoms' figures take in part of that weight, and can read up to about a fifth higher than they would beside one of those three.", "The rest of the states lies in shells that aren't named, such as most elements' outer s, or in no orbital, as between the atoms. Most metals' empty p shells aren't projected on, so their neighbours' counts and shares take in part of that weight.", "These states are calculated without spin–orbit coupling, which would split Au 5d, Cs 5p and Tl 6p."], "structure": {"cell": {"a": 6.859, "b": 7.756, "c": 9.334, "beta": 114.59}, "sites": [["Cs", "4e", 0.1914, 0.1105, 0.3956], ["Au", "4e", 0.3994, 0.6501, 0.2829], ["Tl", "4e", 0.2781, 0.597, 0.5433]], "relaxed_in": "r²SCAN", "starting_structure": "a calculated one from the Alexandria database"}, "values": {"filled_shells": {"Cs 5p": {"electrons_per_atom": 5.9, "centre_eV": -10.12, "lower_mark_eV": -10.4, "upper_mark_eV": -9.8}, "Au 5d": {"electrons_per_atom": 9.7, "centre_eV": -4.18, "lower_mark_eV": -4.6, "upper_mark_eV": -3.8}, "Tl 6s": {"electrons_per_atom": 1.7, "centre_eV": -6.39, "lower_mark_eV": -7.9, "upper_mark_eV": -2.2}, "Tl 6p": {"electrons_per_atom": 1.9, "centre_eV": -2.15, "lower_mark_eV": -6.4, "upper_mark_eV": -0.2}}, "states_at_the_fermi_level_per_eV_per_atom": 0.49, "mean_states_per_eV_per_atom_in_ranges_from_the_fermi_level": {"−1.5 to 0 eV": 0.26, "−0.3 to 0 eV": 0.54, "0 to 0.3 eV": 0.65, "0 to 1.5 eV": 0.48}, "shares_at_the_fermi_level_percent": {"Tl 6p": 74, "Au 5d": 3, "Tl 6s": 3, "the rest": 20}, "states_at_the_fermi_level_per_eV_per_atom_of_its_element": {"Au 5d": 0.051, "Tl 6s": 0.041, "Tl 6p": 1.09}}, "ground_state": {"method": "r²SCAN", "program": "our DFT code", "energy_above_hull_meV_per_atom": 42, "magnetic_order": "none"}, "notes_on_the_results": {"notes": ["Within 1.5 eV of the Fermi level the density of states, per eV and atom and averaged over about 0.1 eV, is highest (0.71) at +0.25 eV. It stays above half of that from −0.47 to +0.97 eV. Within 1.5 eV of the Fermi level it is lowest (0.063) at −1.00 eV."]}, "run_times": {"this_property": ["Our DFT code, r²SCAN single point with density of states (12 atoms, 150 k-points, 720-point k-mesh for the density of states): 42 s on 16 vCPUs (AMD EPYC)."]}}